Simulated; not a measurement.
{"step": "H in the N vacancy → the vacancy + H on a nearby anion, in a cell of charge +2", "site": "a vacancy of N", "place": "6.0 Å into the Al₀.₂₅Ga₀.₇₅N from interface 1, the Ga face, (0001), of GaN under Al₀.₂₅Ga₀.₇₅N", "stack": "Al₀.₂₅Ga₀.₇₅N on GaN(0001)", "series": ["the reactions of one N vacancy (at N225, a vacancy of N) in a stack of Al₀.₂₅Ga₀.₇₅N on GaN(0001), by the reagent", "the step H in the N vacancy → the vacancy + H on a nearby anion, in a cell of charge +2, at the N vacancy of Al₀.₂₅Ga₀.₇₅N in a stack of Al₀.₂₅Ga₀.₇₅N on GaN(0001), by its depth at interface 1, the Ga face, (0001), of GaN under Al₀.₂₅Ga₀.₇₅N"], "model": "The clean cell has 320 atoms and is 12.7 × 11.0 Å in the plane. It repeats 13 Å of GaN and 13 Å of Al₀.₂₅Ga₀.₇₅N, with no vacuum. The cell is a coherent (0001) superlattice of 13 Å of GaN and 13 Å of Al₀.₂₅Ga₀.₇₅N, with GaN's r²SCAN lattice constant in the plane (a = 3.184 Å). The Al₀.₂₅Ga₀.₇₅N is stretched by 0.7%. An alloy is ordered, so that each site's four neighbours have their sublattice's mean composition, and its band edges differ somewhat from a random one's. The stack has no carriers to screen its interfaces' polarisation charges, so each layer has a field, and there is no electron gas. It was built from the ideal lattices, and r²SCAN relaxed its atoms and its period.", "method": "Plane-wave PAW DFT in our DFT code, with waves that fade out about a cutoff of 510 eV and end at 561, the one k-point (¼, ¼, ¼) and 0.01 eV of Gaussian smearing. A model of springs sketched routes for this step, with its possible partners and the sides from which they meet. A learned potential followed those, and proposed 4 routes. The meta-GGA r²SCAN took a single point at each one's top, and relaxed the ends of each, with all atoms free in a fixed lattice. It ran a climbing-image nudged elastic band of five inner images on 3 of them, and the one with about the lowest top is given, with a preference for the named bonds and for low ends. The screened hybrid HSE06 then relaxed that route's ends and band again. The values in the double range-separated hybrid HISS are single points on HSE06's structures. A charge's periodic images are removed by this study's own solution of Komsa and Pasquarello's model for layered dielectrics. A band edge is the bulk's in the same functional, lined up by the potential in its layer. Every functional's start, top and end were solved with a search for lower electronic states. This is one step at one site of one model, and another mechanism can be lower. The energies have no vibrations, tunnelling or temperature.", "known_errors": "Against 10 measured activation energies of H₂'s reaction with dangling bonds and of the H's loss, with zero-point terms, HSE06 was 0.35 eV off on average (16% of their size). That missed our marks, but beat predicting no change between like cases. The others' mean misses were: HISS 0.36 eV (17%), r²SCAN 0.39 eV (18%). At the Si and Ge of a channel, its barriers counted from H₂ in the gas were on average 0.33 eV too low (21%), and its energies to free an H atom 0.48 eV too high (18%). Some of the measured barriers count from H₂ dissolved in the oxide, which could move that first error by 0.1 eV (6%) either way. Those are all in Si, SiGe, SiC or SiO₂, and no other material's, passivant's or step's energy was checked. In 162 cases drawn at random, a wider search from another seed found a top over 0.1 eV lower in r²SCAN for 11, by up to 1.05 eV (65% of its barrier). In 124 cases, VASP's r²SCAN barrier on the same structures differed by 0.01 eV on average (0.9%).", "conventions": "The reaction energy is the end's less the start's. Each is this route's own local minimum, with the reactants or the products side by side, and their lowest form can lie well under it. Atoms keep their numbers in the clean stack, but for added ones and the site's own H, which follow those, and z runs across the layers. Each near atom is given in one periodic image, so a bond may cross the cell's edge. An IAO charge is an atom's charge in our DFT code's intrinsic atomic orbitals. This thin cell's gap is wider than the bulk's, so it can hold a carrier on atoms that it would leave in a thick layer.", "bonds_in_HSE06": {"broken": ["Ga189–N205"], "formed": ["N161–Al209", "N205–H321"]}, "barrier_eV": {"HSE06": 2.24, "HISS": 2.52, "r²SCAN": 2.16}, "reverse_barrier_eV": {"HSE06": 0.85, "HISS": 0.98, "r²SCAN": 0.72}, "reaction_energy_eV": {"HSE06": 1.39, "HISS": 1.54, "r²SCAN": 1.44}, "agreement_of_the_functionals": {"spread_of_the_barrier": "0.36 eV, or 16% of HSE06's barrier", "all_give_the_reaction_energy_one_sign": true}, "paths": {"HSE06": {"distance_along_it_angstrom": [0.0, 0.47, 0.87, 1.43, 1.88, 2.24, 2.6], "uncorrected_energy_eV": [0.0, 0.07, 0.4, 1.38, 2.26, 1.61, 1.43], "lengths_angstrom": {"N161–Al209": [2.63, 2.77, 2.56, 2.33, 2.28, 2.19, 2.09], "Ga189–N205": [2.01, 1.99, 1.97, 1.99, 2.2, 2.4, 2.39], "N205–H321": [3.26, 2.88, 2.57, 2.04, 1.48, 1.08, 1.04], "Al209–H321": [2.57, 2.17, 2.12, 2.04, 1.95, 1.95, 2.02]}}, "r²SCAN": {"distance_along_it_angstrom": [0.0, 0.4, 0.89, 1.4, 1.88, 2.2, 2.57], "uncorrected_energy_eV": [0.0, 0.04, 0.42, 1.31, 2.18, 1.69, 1.48], "lengths_angstrom": {"N161–Al209": [2.74, 2.85, 2.6, 2.37, 2.27, 2.21, 2.08], "Ga189–N205": [2.01, 1.99, 1.97, 1.99, 2.2, 2.39, 2.38], "N205–H321": [3.2, 2.89, 2.53, 2.06, 1.48, 1.1, 1.04], "Al209–H321": [2.44, 2.11, 2.06, 2.02, 1.96, 1.94, 2.02]}}}, "hydrogen's_vibrations_in_r²SCAN": {"moving_atoms_with_all_others_held": ["H321"], "harmonic_modes_per_cm": {"start": [664, 673, 721], "top": ["1231i", 859, 1280], "end": [754, 1039, 2940]}, "zero_point_energy_to_add_eV": {"barrier": {"H": 0.005, "D": 0.004}, "reverse_barrier": {"H": -0.161, "D": -0.114}, "reaction_energy": {"H": 0.166, "D": 0.117}}}, "rates": {"about": "Estimates as (kT/h) exp(−barrier/kT), with any zero-point term above, and with no entropy or tunnelling. They are for atoms that already lie as at that end, so the supply of a reactant isn't in them. A barrier under 0.15 eV has none, nor has a path with no top between its ends, or an end that is held or that lies over a dip. The isotope ratio is from the harmonic partition functions of the modes above. An error of 0.1 eV is a factor of 18 at 125 °C, and of 6 at 400 °C.", "forward at 125 °C": {"log10_per_second": {"HSE06": -15.5, "HISS": -19.0, "r²SCAN": -14.5}, "spread_in_decades": 4.5, "rate_over_that_with_D_for_every_moving_H": 1.2}, "forward at 400 °C": {"log10_per_second": {"HSE06": -3.7, "HISS": -5.8, "r²SCAN": -3.1}, "spread_in_decades": 2.7, "rate_over_that_with_D_for_every_moving_H": 1.3}, "reverse at 125 °C": {"log10_per_second": {"HSE06": 4.2, "HISS": 2.6, "r²SCAN": 5.8}, "spread_in_decades": 3.2, "rate_over_that_with_D_for_every_moving_H": 4.1}, "reverse at 400 °C": {"log10_per_second": {"HSE06": 8.0, "HISS": 7.0, "r²SCAN": 9.0}, "spread_in_decades": 2.0, "rate_over_that_with_D_for_every_moving_H": 2.4}}, "electrons_in_HSE06": {"gap of GaN, eV": 3.21, "start": {"iao_charges": {"H321": -0.17, "Al209": 1.11, "Ga253": 0.82, "Ga249": 0.82, "Ga245": 0.82, "N205": -0.92}, "localised orbitals over the valence edge of GaN": [{"eV": 3.39, "spin": "both", "filling": 0.0, "largest_shares": {"H321": 0.13, "Ga245": 0.11, "Ga249": 0.08, "N240": 0.04}}]}, "top": {"iao_charges": {"H321": 0.13, "Al209": 1.1, "Ga253": 0.57, "Ga249": 0.77, "Ga245": 0.77, "N205": -0.88}, "localised orbitals over the valence edge of GaN": [{"eV": -0.18, "spin": "both", "filling": 1.0, "largest_shares": {"H321": 0.16, "N205": 0.12, "Ga253": 0.1, "Ga249": 0.06}}, {"eV": 2.65, "spin": "both", "filling": 0.0, "largest_shares": {"H321": 0.17, "Ga245": 0.14, "Ga249": 0.14, "N205": 0.09}}]}, "end": {"iao_charges": {"H321": 0.28, "Al209": 1.11, "Ga253": 0.6, "Ga249": 0.65, "Ga245": 0.66, "N205": -0.88}, "localised orbitals over the valence edge of GaN": [{"eV": -0.08, "spin": "both", "filling": 1.0, "largest_shares": {"Ga249": 0.13, "Ga245": 0.13, "Ga253": 0.12, "H321": 0.05}}, {"eV": 3.6, "spin": "both", "filling": 0.0, "largest_shares": {"Ga253": 0.14, "Ga249": 0.11, "Ga245": 0.07, "H321": 0.06}}]}}, "ends_in_HSE06": {"start": [{"atom": "H321", "bonds_angstrom": {}}, {"atom": "Al209", "bonds_angstrom": {"N205": 1.829, "N201": 1.829, "N197": 1.829}, "bond_angles_degrees": [119.5, 119.6, 119.6]}, {"atom": "Ga253", "bonds_angstrom": {"N269": 1.899, "N234": 1.902, "N232": 1.903}, "bond_angles_degrees": [113.5, 113.6, 116.9]}, {"atom": "Ga249", "bonds_angstrom": {"N265": 1.899, "N238": 1.903, "N229": 1.903}, "bond_angles_degrees": [113.5, 113.5, 116.7]}, {"atom": "Ga245", "bonds_angstrom": {"N261": 1.898, "N233": 1.901, "N240": 1.902}, "bond_angles_degrees": [113.6, 113.7, 117.0]}, {"atom": "N205", "bonds_angstrom": {"Al209": 1.829, "Ga216": 1.956, "Ga218": 1.957, "Ga189": 2.01}, "bond_angles_degrees": [95.8, 106.7, 106.7, 110.9, 117.2, 117.3]}], "end": [{"atom": "H321", "bonds_angstrom": {"N205": 1.038}}, {"atom": "Al209", "bonds_angstrom": {"N197": 1.83, "N201": 1.83, "N205": 1.906, "N161": 2.087}, "bond_angles_degrees": [97.5, 97.5, 101.0, 115.0, 115.0, 123.4]}, {"atom": "Ga253", "bonds_angstrom": {"N269": 1.913, "N234": 1.977, "N232": 1.977}, "bond_angles_degrees": [108.8, 110.3, 110.4]}, {"atom": "Ga249", "bonds_angstrom": {"N265": 1.943, "N238": 1.962, "N229": 1.963}, "bond_angles_degrees": [108.7, 108.8, 109.4]}, {"atom": "Ga245", "bonds_angstrom": {"N261": 1.943, "N240": 1.961, "N233": 1.963}, "bond_angles_degrees": [108.8, 108.8, 109.6]}, {"atom": "N205", "bonds_angstrom": {"H321": 1.038, "Al209": 1.906, "Ga216": 2.03, "Ga218": 2.031}, "bond_angles_degrees": [80.7, 88.5, 88.6, 111.6, 123.3, 123.4]}]}, "near_atoms_in_HSE06_angstrom": {"start": {"H321": [0.92, -0.54, 1.23], "N205": [-0.66, 0.38, -1.46], "Ga253": [-0.82, 0.47, 1.78], "Al209": [0.92, -0.53, -1.34], "Ga218": [-2.28, -0.55, -0.87], "Ga216": [-0.67, 2.25, -0.87], "N232": [-0.63, 2.24, 1.1], "N234": [-2.25, -0.57, 1.1], "N201": [0.92, -2.36, -1.46], "N197": [2.5, 0.38, -1.46], "Ga249": [0.92, -2.53, 1.78], "Ga245": [2.66, 0.47, 1.78], "N238": [-0.7, -3.26, 1.1], "N240": [2.47, 2.24, 1.1], "Ga189": [-0.72, 0.42, -3.47], "N194": [-2.26, -2.37, -1.53], "N269": [-0.64, 0.37, 3.67], "N161": [0.92, -0.53, -3.97], "N229": [2.54, -3.26, 1.1], "N233": [4.09, -0.57, 1.1], "Ga185": [0.92, -2.42, -3.47], "Ga181": [2.56, 0.42, -3.47], "Al273": [0.92, -0.53, 4.29], "N265": [0.92, -2.33, 3.67], "N261": [2.48, 0.37, 3.67]}, "top, those over 0.1 Å from the start": {"H321": [0.0, 0.0, 0.0], "N205": [-0.6, 0.35, -1.31], "Ga253": [-0.68, 0.39, 1.73], "Al209": [1.0, -0.58, -1.57], "N161": [0.94, -0.54, -3.85]}, "end, those over 0.1 Å from the start": {"H321": [-0.27, 0.16, -0.34], "N205": [-0.61, 0.35, -1.3], "Ga253": [-0.64, 0.37, 1.81], "Al209": [1.0, -0.58, -1.73], "Ga249": [0.91, -2.3, 1.75], "Ga245": [2.45, 0.36, 1.75], "Ga189": [-0.73, 0.42, -3.69], "N161": [0.94, -0.54, -3.82], "Ga185": [0.92, -2.53, -3.5], "Ga181": [2.66, 0.47, -3.5]}}, "other_routes_in_r²SCAN": ["It came to the given one's energies again.", "It came to the given one's energies again."], "run_times": ["r²SCAN relaxation in our DFT code (320 atoms): 90 s on 16 vCPUs (AMD EPYC).", "r²SCAN single point with a search for lower states in our DFT code, 4 runs (320 atoms): 120 to 240 s each on 32 vCPUs (AMD EPYC, Intel Xeon).", "sketches of the reaction's routes from a model of springs, 2 runs: 4 to 5 s each on 2 vCPUs (AMD EPYC, Intel Xeon).", "searches for saddles and their ends with a learned potential, and not DFT, 2 runs (320 atoms): 69 to 101 s each on one shared H100.", "r²SCAN single point in our DFT code, 17 runs (320 atoms): 65 to 312 s each on 16 vCPUs (AMD EPYC, Intel Xeon, Intel Xeon 6975P-C).", "r²SCAN relaxation of a reaction's end in our DFT code, 27 runs (320 atoms): 127 to 1,063 s each on 16 vCPUs (AMD EPYC, Intel Xeon).", "r²SCAN elastic band in our DFT code, 9 runs (320 atoms): 539 to 1,397 s each on 32 vCPUs (AMD EPYC, Intel Xeon).", "HSE06 relaxation in our DFT code (320 atoms): 226 s on 32 vCPUs (AMD EPYC).", "HSE06 single point with a search for lower states in our DFT code (320 atoms): 52 s on one H200.", "HSE06 relaxation of a reaction's end in our DFT code, 2 runs (320 atoms): 301 to 975 s each on 32 vCPUs (AMD EPYC, Intel Xeon).", "HSE06 elastic band in our DFT code (320 atoms): 118 s on one H100.", "HSE06 single point with a search for lower states in our DFT code, 3 runs (320 atoms): 53 to 58 s each on one H100.", "HISS single point with a search for lower states in our DFT code, 3 runs (320 atoms): 68 to 75 s each on one H100.", "HISS single point with a search for lower states in our DFT code (320 atoms): 78 s on one H200.", "r²SCAN displacements of hydrogen in our DFT code, 3 runs (320 atoms): 325 to 437 s each on 16 vCPUs (AMD EPYC, Intel Xeon, Intel Xeon 6975P-C).", "search of the reaction's routes with the learned potential PET-MAD (320 atoms): 1,301 s on 16 vCPUs (AMD EPYC)."]}